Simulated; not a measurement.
{"formula": "Sr2AlGeP", "space_group": "P2_1/m", "property": "point defect", "of": {"defect": "N on Ge's site"}, "method": {"name": "r²SCAN+rVV10 supercell at one k-point, searched from several starting structures in PBEsol, corrected for its size, and set against HSE06's band edges", "program": "VASP 6.6.1, with our DFT code for the band edges and the permittivity, and pydefect 0.10.1 for the correction"}, "notes": ["Charges from +1 to −1 were calculated, in a supercell of 50 atoms whose images lie 10.9 Å apart. There, at one mean-value k-point, away from Γ, VASP relaxed eleven defect structures with PBEsol, and then, with r²SCAN+rVV10, the best at each charge that the defect held. A relaxation stops, often at its first step in the second functional, once it is predicted to gain under 4 meV more in the first or 8 meV in the second, and that gain is counted. One that runs out of steps may have up to 50 meV left. The size correction (after Kumagai and Oba) uses a static permittivity of 17 to 22 by axis.", "N₂ is taken as no richer than at 1000 K and 1 bar, and all else is at 0 K."], "caution": "Some of these results are doubtful; see the notes after them.", "values": {"host_band_gap_eV": 0.68, "stable_charges": [1, 0, -1], "transition_levels": [{"charges": "+1/0", "above_valence_band_eV": 0.48, "below_conduction_band_eV": 0.21}, {"charges": "0/-1", "above_valence_band_eV": 0.56, "below_conduction_band_eV": 0.12}], "formation_energy_with_fermi_level_at_valence_band_top_eV": {"+1": 2.84, "0": 3.31, "-1": 3.87}, "formation_energy_with_fermi_level_in_mid_gap_eV": 3.18, "growth_for_these_energies": {"favours_the_defect": "most", "chemical_potentials_from_elements_at_0_K_eV": {"N": -3.13, "Ge": -0.63}, "in_equilibrium_with": ["the phases into which the crystal would decompose, in its place", "solid Sr₃Al₂Ge₂ from the Materials Project", "solid SrAlGe (structure by analogy)", "solid AlN from the Materials Project"]}, "unpaired_electrons": {"+1": 0, "0": 1, "-1": 0}, "capture_of_a_carrier": {"charge_before": 0, "captures": "hole", "zero_phonon_line_eV": 0.48, "relaxation_energy_eV": 0.42, "mean_phonon_energy_meV": 29, "huang_rhys_factor": null, "classical_barrier_to_nonradiative_capture_eV": 0.0, "emission_peak_if_radiative_eV": null, "emission_width_at_300_K_eV": null}}, "structure": {"cell": {"a": 7.521, "b": 4.246, "c": 9.296, "beta": 107.16}, "sites": [["Sr", "2e", 0.176, 0.25, 0.4004], ["Sr", "2e", 0.2295, 0.25, 0.9625], ["Al", "2e", 0.5078, 0.25, 0.7311], ["Ge", "2e", 0.6812, 0.25, 0.3031], ["P", "2e", 0.8235, 0.25, 0.8238]], "relaxed_in": "r²SCAN+rVV10", "starting_structure": "a calculated one from the Alexandria database"}, "ground_state": {"method": "r²SCAN+rVV10", "program": "our DFT code", "energy_above_hull_meV_per_atom": 47, "magnetic_order": "none"}, "notes_on_the_results": {"notes": ["Aligned by the mean electrostatic potential, HSE06's valence-band top lies 0.20 eV below r²SCAN+rVV10's, and its conduction-band bottom 0.09 eV above r²SCAN+rVV10's, whose gap is 0.40 eV with the supercell's settings. Unless it is said below, a deep level stays put while those edges move, so its depth changes by that edge's shift.", "At a charge of +1, it has 2 Al at 1.85 Å and 2 Sr at 3.31 to 3.45 Å, where Ge had 2 Al at 2.52 Å and 5 Sr at 3.39 to 3.56 Å (of which 3 Sr are now 3.96 to 4.62 Å away), and lies 0.7 Å off the site. At a charge of 0, with one unpaired electron and 37% of the atoms' spin on one N, it has 2 Al at 1.90 Å and 3 Sr at 2.79 to 2.92 Å, where Ge had 2 Al at 2.52 Å and 5 Sr at 3.39 to 3.56 Å (of which 3 Sr are now 4.47 to 4.73 Å away), and lies 1.3 Å off the site. At a charge of −1, it has 2 Al at 1.91 Å and 3 Sr at 2.70 to 2.81 Å, where Ge had 2 Al at 2.52 Å and 5 Sr at 3.39 to 3.56 Å (of which 3 Sr are now 4.55 to 4.75 Å away), and lies 1.4 Å off the site, and 2 Al atoms have moved 0.6 to 0.8 Å towards the defect's site.", "These energies put the crystal 47 meV per atom above its competing phases of other formulas, so it is taken as level with them, which narrows the chemical potentials' range or fixes them.", "At a charge of 0 the defect can capture a hole from the valence-band top, which frees 0.48 eV. The atoms then move, by 7.3 amu^½ Å in mass-weighted distance, and give 0.42 eV to phonons, so the emission peaks at 0.06 eV. Of that relaxation, 0.05 eV is the correction for the cell's size, mostly for the ions' polarisation beyond it. The motion and its forces are only those within the cell. By the forces that set off that motion, the phonons' mean energy is 29 meV, and so the Huang–Rhys factor is 14. That makes the band 0.26 eV wide at half its height in the cold, and 0.36 eV at 300 K. The two states' parabolas cross 0.00 eV up, which is the classical barrier to capture without light. Any error in HSE06's gap passes into these energies. Stiff modes rule the phonons' mean energy, and far softer ones the atoms' motion, so that Huang–Rhys factor can't be trusted. By these energies so much of what the capture frees goes to phonons that it would hardly give light, so its peak and width are only for information. In our tests in GaN, this method's emission peaks were 0.15 to 0.9 eV too low.", "The charge 0 is stable by only 0.04 eV, which is within this method's error, so it may not be stable at all. Only the nearest neighbours are listed, so longer bonds may be left out.", "The remaining notes are on the crystal's structure and ground state.", "In r²SCAN+rVV10, a gap as narrow as this crystal's is often half the real one, or less."], "on_the_method": {"known_error": "Twenty donors' levels were 0.15 eV from measured ones on average, but the seven deeper than 0.1 eV were 0.4 off and the worst 1.4; formation energies were 0.5 eV off for Schottky and Frenkel pairs, nearly all in halides, and a like calculation of neutral oxygen vacancies was 0.8 eV off."}}, "run_times": {"this_property": ["Our DFT code, r²SCAN single point, 2 runs (10 atoms): 9 s (36 k-points) and 24 s (144 k-points) on 4 vCPUs (AMD EPYC).", "Our DFT code, r²SCAN single point with band energies (10 atoms, 84 k-points, bands at 142 k-points): 16 s on 16 vCPUs (AMD EPYC).", "Our DFT code, r²SCAN single point with band energies, 3 runs (10 atoms, 84 k-points): from 18 s to 19 s (both of those: bands at 30 k-points) on 4 vCPUs (AMD EPYC), summing to 55 s.", "Our DFT code, HSE06 single point with band energies (10 atoms, 48 k-points, bands at 4 k-points): 1.9 min on 16 vCPUs (Intel Xeon).", "Our DFT code, r²SCAN single point with band energies (10 atoms, 72 k-points, bands at 4 k-points): 12 s on 4 vCPUs (Intel Xeon).", "Our DFT code, r²SCAN DFPT Γ-point phonons, permittivity and Born charges with their ground state (10 atoms, 84 k-points, 360-point k-mesh for the density and further k-points of its own for the field's response): 4.4 min on 16 vCPUs (Intel Xeon).", "pydefect, finite-size charge corrections, 12 runs: 1 to 4 s each on 4 vCPUs, summing to 34 s.", "Its runs, timed or not, include those on the perfect crystal, and any on an element, but not those behind its hull of competing phases."]}}